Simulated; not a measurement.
{"formula": "LaIrGa6", "space_group": "P4/mmm", "property": "optical response and colour of a metal", "method": {"name": "r²SCAN", "program": "dft", "known_error": "In our tests on 21 metals, its reflectance near 633 nm missed the measured one by 4 percentage points in the median, but by 19 to 28 in copper, TiN and AuAl₂, and in an earlier test by 38 in VN."}, "notes": ["The spectrum is that of independent particles, without local fields or spin–orbit coupling. The free electrons' damping isn't calculated, but taken as 0.1 eV. The transitions between bands are smeared by 0.1 eV, and their lifetimes, which would smooth peaks and dips, are left out.", "A reflectance is a flat surface's at normal incidence, and the colour is that of its mirror reflection in daylight. They and ε are means over polarisations. The film is free-standing and has that mean ε, and the sunlight is AM1.5G. The sphere is far smaller than the wavelength, and a value for a range is a mean over photon energy.", "r²SCAN misplaces the f levels of La, so the transitions from or to them are unreliable.", "The lowest plasmon is taken as the first energy at which ε₁ rises through zero with an ε₂ under 2, or under 5 if that zero is sharp. The strongest peak of energy loss can lie far higher. Over 8 eV ε₁ often grazes zero, so the plasmon can be many eV wide, and another zero could have counted. Its energy hasn't been tested against measurement."], "structure": {"cell": {"a": 4.321, "c": 8.086}, "sites": [["La", "1a", 0, 0, 0], ["Ir", "1b", 0, 0, 0.5], ["Ga", "2h", 0.5, 0.5, 0.1499], ["Ga", "4i", 0, 0.5, 0.333]], "relaxed_in": "r²SCAN", "starting_structure": "a calculated one from the Open Quantum Materials Database"}, "values": {"unscreened_plasma_energy_of_free_electrons_eV": 4.92, "least_unscreened_plasma_energy_over_polarisations_eV": 4.19, "polarisation_of_plasmon_and_onset": "across c", "lowest_plasmon_eV": 14.46, "interband_onset_eV": null, "reflectance_percent": {"450 nm": 54, "550 nm": 53, "633 nm": 56, "650 nm": 57}, "permittivity_at_633_nm": {"ε1": -2.6, "ε2": 20}, "interband_ε2": {"0.5 eV": 87, "0.75 eV": 54, "1 eV": 35, "1.25 eV": 23, "1.5 eV": 18, "2 eV": 19, "3 eV": 16, "5 eV": 9.7}, "plasmonic_quality_−ε1/ε2_at_633_nm": 0.13, "colour_CIELAB": {"L*": 78, "a*": 3, "b*": 0, "C*": 3}, "sunlight_absorbed_by_an_opaque_piece_percent": 38, "daylight_through_a_10_nm_film_percent": 24, "width_of_hyperbolic_range_eV": 0.0, "absorption_of_a_small_sphere_in_water_um2_per_um3": {"400 to 700 nm": 14, "700 to 1350 nm": 5.8}, "mean_interband_ε2_from_800_to_2500_nm": 40}, "ground_state": {"method": "r²SCAN", "program": "dft", "energy_above_hull_meV_per_atom": 3, "magnetic_order": "none"}, "notes_on_the_results": {"notes": ["The free electrons' plasma energy is 4.92 eV (5.2 across c and 4.2 along c). The plasmon is given for light polarised across c, where the crystal conducts best. With the transitions between bands, the lowest plasmon lies at 14.46 eV, where that polarisation's ε₁ rises through zero and ε₂, with the free electrons' part, is 0.38.", "For light polarised across c, the ε₂ of the transitions between bands is already over 1 at 0.3 eV, the lowest energy that is looked at, so no onset is given. A clear window, in which it stays under 1 just above the plasmon, is looked for only where the plasmon lies under 5 eV.", "At 633 nm, by axis, ε is −4.6 + 21i across c and 1.3 + 18i along c. Depending on the polarisation, it reflects 59% across c and 51% along c, a contrast of 8 points.", "The absorption of a small sphere of it in water has no strong, clear peak between 0.5 and 5 eV, but rises to 56 μm² per μm³ by 5 eV. The sphere's plasmon needs ε₁ near −3.5 and a small ε₂.", "From 1.65 eV to 2.96 eV, ε₁ is negative for one polarisation and positive for another. But to count as hyperbolic it has to be larger in size than ε₂ in both, and no such range is 0.05 eV wide. Within that stretch it comes nearest at 2.67 eV, where ε is −2.8 + 18i across c and 2.7 + 17i along c."]}, "run_times": {"this_property": ["r²SCAN single point with independent-particle optics (8 atoms, 384 k-points, 62 empty bands): 12 min on 4 vCPUs (AMD EPYC)."]}}